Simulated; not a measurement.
{"subject": "Diffusion of Ag in place of Co, with one Co vacancy, along the Σ5 (310)[001] symmetric tilt boundary of CoSi2 (fluorite)", "series": ["Vacancies, alone or with a guest, diffusing along the Σ5 (310)[001] symmetric tilt boundary of CoSi2 (fluorite), in which the moving element changes", "Diffusion of Ag in place of Co, with one Co vacancy, along grain boundaries of CoSi2 (fluorite), in which the boundary changes"], "method": "Plane-wave PAW r²SCAN, at a cutoff of 510 eV, with no spin–orbit coupling, zero-point energy, tunnelling or entropy. The periodic cell has 174 sites and one defect, 8.4 Å from its images. Its size is fixed, as are the atoms at its second boundary, 12.4 Å away. The perfect crystal's cell has 96 sites, and meshes that are about as dense. A learned potential proposed the defect's forms and the hops between them, some of several atoms at once, within about 4.5 Å of the boundary. An optimiser of ours then relaxed on r²SCAN's forces the forms that might be lowest, and the forms and saddles of the lowest routes, aiming at 0.03 eV/Å, on 4 k-points and with a Gaussian smearing of 0.25 eV. Those runs had no spin. It passed by those of the host's hops that the potential, corrected by the case's DFT results, put about 0.3 eV or more under their route's top. For some lesser hop it found only a path that stays under the route's top, and no saddle. Hops in which atoms pass from site to site in a ring round the cell, or that take an antisite about half its width from the rest of the defect, were left out. Each relaxed hop was traced from end to end, in steps that move no atom by more than about 1 Å, so a short one may have no points but its ends and its top. No frequencies were calculated. Each energy is a single point on 26 k-points, with a search for lower electronic states, extrapolated from a smearing of 0.15 eV. There the program solves a few k-points and interpolates to the rest, and the search's trials take a coarser mesh. The other methods are such single points on r²SCAN's deciding structures, on 26 k-points, scaled to their own volume of CoSi2: PBEsol (390 eV, lengths × 0.9993) and RPBE (390 eV, lengths × 1.0144). Lengths, charges and moments are r²SCAN's. A route is a chain of hops that carries Ag on without end, at least partly along the named direction, and its migration barrier is its highest point over that defect's lowest form. A guest and its vacancy or extra atom travel together, within about half the cell's width, so routes on which they part are left out. Of the host's atoms only Co was sent from site to site, so forms and routes with antisites weren't sought, though any that turned up count. They could raise or lower the barrier. Each migration barrier counts from the lowest state in its own cell, so where the boundary binds the mover it can have a higher one than the crystal and still carry more.", "known_errors": "In random cases without a gap, a second search, twice as hard and on another potential, changed the easiest direction's value by 0.03 eV on average (2% of the mean value), and by over 0.1 eV in 4 of 32, and the other direction's by 0.02 eV on average (1% of the mean value), and by over 0.1 eV in 3 of 32. In tests, mostly of metals' grain boundaries, a new search in a cell of about twice the area changed the easiest direction's value by 0.15 eV on average (8% of the mean value), and by over 0.1 eV in 7 of 12, and the other direction's by 0.13 eV on average (6% of the mean value), and by over 0.1 eV in 3 of 11. One ordered boundary or interface at 0 K isn't a real one, which is more disordered and has many routes. ", "lab_check": "Too few measurements could be compared to pass or fail our migration barriers in conducting compounds. The mean error of r²SCAN was 1.56 eV for 3 loosely measured activation energies of guests in films of TiN (205% of their size, with all of ours too high). Such measurements disagree widely, and a film may have open gaps between its grains.", "clean_boundary": {"method": "r²SCAN", "crystal": "fluorite", "sigma": 5, "disorientation_deg": 36.87, "energy_J_m2": 1.29, "excess_volume_A": 0.22, "roomiest_hole_radius_A": 2.49, "roomiest_hole_radius_in_the_bulk_A": 2.3, "repeat_in_coincidence_cells": 2, "found_by": "A search of 6,984 trials on interatomic potentials, ranked by the learned PET-MAD, varied the grains' slide, the boundary's number of atoms and its repeat, at the crystal's composition. r²SCAN relaxed the lowest candidates, and this is the lowest of those that ended soundly, or the simplest that ties with it. Another form lies within 3% of its energy."}, "doubts": ["At the boundary a lone Co vacancy's lowest form has antisites in r²SCAN. Those weren't sought systematically beside the guest, so the pair may be only metastable, and its values don't compare with that vacancy's.", "Some of these results are doubtful; see the notes after them."], "in_the_perfect_crystal": [{"defect": "Ag in place of Co, with one Co vacancy", "searched": {"PET-MAD": {"starts": 108, "forms": 45, "paths": 169}, "r²SCAN": {"forms": 8, "paths": 3}}, "forms": [{"form": "A", "Ag": {"neighbours_A": {"Si": [2.5, 2.51, 2.51, 2.51, 2.51, 2.51, 2.51, 2.51]}, "next_atom_beyond_those_A": 3.77, "Voronoi_volume_A3": 13.7, "from_the_nearest_Co_site_A": 0.0, "Bader_charge_e": -0.91}, "emptiest_Co_site_before_it_was_emptied": {"neighbours_A": {"Si": [2.3, 2.3, 2.3, 2.3, 2.3, 2.3, 2.3, 2.3]}, "next_atom_beyond_those_A": 3.76, "Voronoi_volume_A3": 10.6}, "nearest_atom_to_that_site_now_A": 2.28, "Ag_to_that_A": 9.21, "over_the_lowest_form_eV": {"r²SCAN": 0.0}}, {"form": "B", "Ag": {"neighbours_A": {"Si": [2.5, 2.5, 2.5, 2.51, 2.51, 2.51, 2.51, 2.52]}, "next_atom_beyond_those_A": 3.7, "Voronoi_volume_A3": 13.7, "from_the_nearest_Co_site_A": 0.04, "Bader_charge_e": -0.86}, "emptiest_Co_site_before_it_was_emptied": {"neighbours_A": {"Si": [2.3, 2.3, 2.3, 2.3, 2.3, 2.3, 2.3, 2.3]}, "next_atom_beyond_those_A": 3.76, "Voronoi_volume_A3": 10.6}, "nearest_atom_to_that_site_now_A": 2.04, "Ag_to_that_A": 3.72, "over_the_lowest_form_eV": {"r²SCAN": 0.24}}, {"form": "C", "Ag": {"neighbours_A": {"Si": [2.47, 2.5, 2.51, 2.51, 2.52, 2.56, 2.56, 2.57], "Co": [2.63]}, "next_atom_beyond_those_A": 3.67, "Voronoi_volume_A3": 13.4, "from_the_nearest_Co_site_A": 0.08, "Bader_charge_e": -0.78}, "emptiest_Co_site_before_it_was_emptied": {"neighbours_A": {"Si": [2.3, 2.3, 2.3, 2.3, 2.3, 2.3, 2.3, 2.3]}, "next_atom_beyond_those_A": 3.76, "Voronoi_volume_A3": 10.6}, "nearest_atom_to_that_site_now_A": 2.0, "Ag_to_that_A": 3.7, "host_atoms_well_off_their_sites": 1, "over_the_lowest_form_eV": {"r²SCAN": 1.62}}, {"form": "D", "Ag": {"neighbours_A": {"Si": [2.38, 2.38, 2.53, 2.53, 2.54, 2.54, 2.65, 2.65], "Co": [2.57, 2.57, 2.7, 2.71]}, "next_atom_beyond_those_A": 4.21, "Voronoi_volume_A3": 12.3, "from_the_nearest_Co_site_A": 2.52, "Bader_charge_e": -0.36}, "emptiest_Co_site_before_it_was_emptied": {"neighbours_A": {"Si": [2.3, 2.3, 2.3, 2.3, 2.3, 2.3, 2.3, 2.3]}, "next_atom_beyond_those_A": 3.76, "Voronoi_volume_A3": 10.6}, "nearest_atom_to_that_site_now_A": 2.25, "Ag_to_that_A": 2.52, "over_the_lowest_form_eV": {"r²SCAN": 2.33}}], "main_hops": [{"hop": 1, "between_forms": ["B", "D"], "atoms_that_move_A": [["Ag", 2.49]], "Ag_at_the_top": {"neighbours_A": {"Si": [2.35, 2.35, 2.41, 2.41, 2.72, 2.72, 2.74, 2.74], "Co": [2.61, 2.61, 2.66, 2.99]}, "next_atom_beyond_those_A": 3.99, "Voronoi_volume_A3": 13.1, "Bader_charge_e": -0.45}, "top_over_its_two_ends_eV": {"r²SCAN": [2.12, 0.03]}, "top_over_the_lowest_form_eV": {"r²SCAN": 2.36}}, {"hop": 2, "between_forms": ["C", "B"], "atoms_that_move_A": [["Co", 2.52]], "Co_at_the_top": {"neighbours_A": {"Si": [2.15, 2.16, 2.19, 2.3]}, "next_atom_beyond_those_A": 2.74, "Voronoi_volume_A3": 13.6, "Bader_charge_e": -0.64}, "top_over_its_two_ends_eV": {"r²SCAN": [1.02, 2.39]}}], "lowest_route_in_any_direction": {"hops_in_a_repeat": 20, "repeat_A": 3.76, "highest_hop": 2}}], "at_the_boundary": [{"defect": "Ag in place of Co, with one Co vacancy", "searched": {"PET-MAD": {"starts": 687, "forms": 565, "paths": 345}, "r²SCAN": {"forms": 40, "paths": 23, "further_tops_looked_at": 7}}, "forms": [{"form": "A", "Ag": {"height_A": 0.12, "neighbours_A": {"Co": [2.57, 2.61, 2.82, 2.95, 3.02], "Si": [2.59, 2.63, 2.73, 2.75, 2.91, 2.91, 2.98, 3.16, 3.18]}, "next_atom_beyond_those_A": 3.51, "Voronoi_volume_A3": 15.4, "from_the_nearest_Co_site_A": 2.32, "Bader_charge_e": -0.04}, "antisites": ["Si on Co, 4.2 Å from the empty site"], "atoms_between_sites": ["Ag", "Si", "Si"], "element_of_the_empty_site": "Co", "emptiest_Co_site_before_it_was_emptied": {"height_A": 0.45, "neighbours_A": {"Si": [2.23, 2.28, 2.3, 2.33, 2.34, 2.37], "Co": [2.64]}, "next_atom_beyond_those_A": 2.96, "Voronoi_volume_A3": 12.8}, "nearest_atom_to_that_site_now_A": 1.7, "Ag_to_that_A": 4.21, "host_atoms_well_off_their_sites": 1, "over_the_lowest_form_eV": {"r²SCAN": 0.0}}, {"form": "B", "Ag": {"height_A": 0.39, "neighbours_A": {"Si": [2.49, 2.55, 2.66, 2.68, 2.88, 3.07], "Co": [2.59, 2.7, 2.75, 3.03]}, "next_atom_beyond_those_A": 3.19, "Voronoi_volume_A3": 16.2, "from_the_nearest_Co_site_A": 2.43, "Bader_charge_e": -0.12}, "antisites": ["Si on Co, 2.3 Å from the empty site"], "atoms_between_sites": ["Ag", "Si", "Si", "Si"], "element_of_the_empty_site": "Si", "emptiest_Co_site_before_it_was_emptied": {"height_A": 0.45, "neighbours_A": {"Si": [2.23, 2.28, 2.3, 2.33, 2.34, 2.37], "Co": [2.64]}, "next_atom_beyond_those_A": 2.96, "Voronoi_volume_A3": 12.8}, "nearest_atom_to_that_site_now_A": 1.6, "Ag_to_that_A": 3.87, "host_atoms_well_off_their_sites": 2, "over_the_lowest_form_eV": {"r²SCAN": 0.01}}, {"form": "C", "Ag": {"height_A": 0.49, "neighbours_A": {"Si": [2.44, 2.52, 2.58, 2.65, 2.86, 2.97], "Co": [2.54, 2.65, 2.9]}, "next_atom_beyond_those_A": 3.32, "Voronoi_volume_A3": 16.5, "from_the_nearest_Co_site_A": 1.93, "Bader_charge_e": -0.2}, "antisites": ["Ag on Si, 2.2 Å from the empty site", "Si on Co, 2.6 Å from the empty site"], "atoms_between_sites": ["Si"], "element_of_the_empty_site": "Co", "emptiest_Co_site_before_it_was_emptied": {"height_A": 0.17, "neighbours_A": {"Si": [2.28, 2.32, 2.34, 2.49, 2.49, 2.73], "Co": [2.52, 2.56, 2.61, 2.63]}, "next_atom_beyond_those_A": 3.27, "Voronoi_volume_A3": 12.4}, "nearest_atom_to_that_site_now_A": 0.3, "Ag_to_that_A": 2.27, "host_atoms_well_off_their_sites": 1, "over_the_lowest_form_eV": {"r²SCAN": 0.06}}, {"form": "D", "Ag": {"height_A": 0.0, "neighbours_A": {"Si": [2.44, 2.55, 2.56, 2.66, 2.68, 2.68, 2.69, 2.75, 2.77]}, "next_atom_beyond_those_A": 3.56, "Voronoi_volume_A3": 15.6, "from_the_nearest_Co_site_A": 0.07, "Bader_charge_e": -0.47}, "emptiest_Co_site_before_it_was_emptied": {"height_A": 0.45, "neighbours_A": {"Si": [2.23, 2.28, 2.3, 2.33, 2.34, 2.37], "Co": [2.64]}, "next_atom_beyond_those_A": 2.96, "Voronoi_volume_A3": 12.8}, "nearest_atom_to_that_site_now_A": 1.97, "Ag_to_that_A": 4.04, "over_the_lowest_form_eV": {"r²SCAN": 1.44}}, {"form": "E", "Ag": {"height_A": 0.43, "neighbours_A": {"Si": [2.55, 2.55, 2.61, 2.7, 2.86], "Co": [2.59, 2.69]}, "next_atom_beyond_those_A": 3.26, "Voronoi_volume_A3": 18.4, "from_the_nearest_Co_site_A": 1.77, "Bader_charge_e": -0.11}, "emptiest_Co_site_before_it_was_emptied": {"height_A": 1.96, "neighbours_A": {"Si": [2.29, 2.29, 2.3, 2.33, 2.34, 2.36, 2.4, 2.52], "Co": [2.97]}, "next_atom_beyond_those_A": 3.55, "Voronoi_volume_A3": 11.2}, "nearest_atom_to_that_site_now_A": 1.94, "Ag_to_that_A": 1.94, "host_atoms_well_off_their_sites": 2, "over_the_lowest_form_eV": {"r²SCAN": 1.56}}, {"form": "F", "Ag": {"height_A": 0.76, "neighbours_A": {"Si": [2.41, 2.55, 2.55, 2.58, 2.72, 2.72], "Co": [2.59, 2.74, 2.96, 3.09]}, "next_atom_beyond_those_A": 3.19, "Voronoi_volume_A3": 15.2, "from_the_nearest_Co_site_A": 0.36, "Bader_charge_e": -0.22}, "emptiest_Co_site_before_it_was_emptied": {"height_A": 0.03, "neighbours_A": {"Si": [2.31, 2.33, 2.38, 2.46, 2.47, 2.52, 2.55, 2.59, 2.62]}, "next_atom_beyond_those_A": 3.59, "Voronoi_volume_A3": 12.7}, "nearest_atom_to_that_site_now_A": 1.94, "Ag_to_that_A": 4.15, "over_the_lowest_form_eV": {"r²SCAN": 2.28}}, {"form": "G", "Ag": {"height_A": 0.03, "neighbours_A": {"Si": [2.5, 2.52, 2.57, 2.64, 2.69, 2.7, 2.7, 2.72, 2.8, 3.1]}, "next_atom_beyond_those_A": 3.91, "Voronoi_volume_A3": 15.2, "from_the_nearest_Co_site_A": 0.1, "Bader_charge_e": -0.48}, "emptiest_Co_site_before_it_was_emptied": {"height_A": 1.12, "neighbours_A": {"Si": [2.18, 2.29, 2.32, 2.33, 2.34, 2.35, 2.38], "Co": [2.64]}, "next_atom_beyond_those_A": 3.4, "Voronoi_volume_A3": 11.1}, "nearest_atom_to_that_site_now_A": 1.47, "Ag_to_that_A": 4.04, "over_the_lowest_form_eV": {"r²SCAN": 2.77}}, {"form": "H", "Ag": {"height_A": 1.12, "neighbours_A": {"Si": [2.36, 2.41, 2.48, 2.49, 2.56], "Co": [2.67, 2.92]}, "next_atom_beyond_those_A": 3.33, "Voronoi_volume_A3": 16.2, "from_the_nearest_Co_site_A": 0.82, "Bader_charge_e": -0.39}, "emptiest_Co_site_before_it_was_emptied": {"height_A": 1.96, "neighbours_A": {"Si": [2.29, 2.29, 2.3, 2.33, 2.34, 2.36, 2.4, 2.52], "Co": [2.97]}, "next_atom_beyond_those_A": 3.55, "Voronoi_volume_A3": 11.2}, "nearest_atom_to_that_site_now_A": 2.1, "Ag_to_that_A": 3.08, "host_atoms_well_off_their_sites": 2, "over_the_lowest_form_eV": {"r²SCAN": 3.56}}, {"form": "I", "Ag": {"height_A": 0.0, "neighbours_A": {"Si": [2.51, 2.53, 2.56, 2.68, 2.72, 2.73, 2.73, 2.82, 2.88], "Co": [2.88]}, "next_atom_beyond_those_A": 3.4, "Voronoi_volume_A3": 15.7, "from_the_nearest_Co_site_A": 0.13, "Bader_charge_e": -0.35}, "emptiest_Co_site_before_it_was_emptied": {"height_A": 1.12, "neighbours_A": {"Si": [2.18, 2.29, 2.32, 2.33, 2.34, 2.35, 2.38], "Co": [2.64]}, "next_atom_beyond_those_A": 3.4, "Voronoi_volume_A3": 11.1}, "nearest_atom_to_that_site_now_A": 1.9, "Ag_to_that_A": 3.99, "host_atoms_well_off_their_sites": 1, "over_the_lowest_form_eV": {"r²SCAN": 4.2}}], "main_hops": [{"hop": 1, "between_forms": ["one that isn't listed", "one that isn't listed"], "atoms_that_move_A": [["Co", 2.54]], "Co_at_the_top": {"height_A": 1.22, "neighbours_A": {"Si": [2.09, 2.13, 2.15]}, "next_atom_beyond_those_A": 2.45, "Voronoi_volume_A3": 13.5}, "top_over_the_lowest_form_eV": {"r²SCAN": 4.0}}, {"hop": 2, "between_forms": ["H", "E"], "atoms_that_move_A": [["Co", 2.64], ["Ag", 1.9], ["Si", 1.84]], "Ag_at_the_top": {"height_A": 1.17, "neighbours_A": {"Si": [2.45, 2.46, 2.57, 2.67, 2.67, 2.77, 2.96], "Co": [2.65, 2.77]}, "next_atom_beyond_those_A": 3.32, "Voronoi_volume_A3": 15.6, "Bader_charge_e": -0.2}, "top_over_its_two_ends_eV": {"r²SCAN": [0.49, 2.5]}, "top_over_the_lowest_form_eV": {"r²SCAN": 4.06}}, {"hop": 3, "between_forms": ["F", "D"], "atoms_that_move_A": [["Ag", 4.12]], "Ag_at_the_top": {"height_A": 0.77, "neighbours_A": {"Si": [2.31, 2.46, 2.64, 2.79], "Co": [2.51, 2.73]}, "next_atom_beyond_those_A": 3.09, "Voronoi_volume_A3": 18.5, "Bader_charge_e": -0.23}, "top_over_its_two_ends_eV": {"r²SCAN": [2.58, 3.42]}, "top_over_the_lowest_form_eV": {"r²SCAN": 4.86}}, {"hop": 4, "between_forms": ["one that isn't listed", "one that isn't listed"], "atoms_that_move_A": [["Co", 2.5]], "Co_at_the_top": {"height_A": 3.77, "neighbours_A": {"Si": [2.12, 2.16, 2.19, 2.26]}, "next_atom_beyond_those_A": 2.69, "Voronoi_volume_A3": 13.5, "moment_muB": 0.46}, "top_over_the_lowest_form_eV": {"r²SCAN": 4.94}}, {"hop": 5, "between_forms": ["I", "G"], "atoms_that_move_A": [["Co", 2.26]], "Co_at_the_top": {"height_A": 2.4, "neighbours_A": {"Si": [2.15, 2.19, 2.22, 2.25, 2.42]}, "next_atom_beyond_those_A": 2.79, "Voronoi_volume_A3": 13.1, "Bader_charge_e": -0.68}, "top_over_its_two_ends_eV": {"r²SCAN": [0.85, 2.28]}, "top_over_the_lowest_form_eV": {"r²SCAN": 5.05}}], "lowest_route_along_[001]": {"hops_in_a_repeat": 32, "repeat_A": {"[001]": 10.63, "[1-30]": 0.0}, "highest_hop": 2, "migration_barrier_eV": {"r²SCAN": 4.06, "PBEsol": 3.84, "RPBE": 3.51}}, "lowest_route_along_[1-30]": {"hops_in_a_repeat": 26, "repeat_A": {"[001]": 0.0, "[1-30]": 8.4}, "highest_hop": 5, "migration_barrier_eV": {"r²SCAN": 5.05, "PBEsol": 4.55, "RPBE": 4.31}}}], "result": {"along [001]": {"migration_barrier_eV": {"r²SCAN": 4.06, "PBEsol": 3.84, "RPBE": 3.51}}, "along [1-30]": {"migration_barrier_eV": {"r²SCAN": 5.05, "PBEsol": 4.55, "RPBE": 4.31}}, "segregation_energy_eV_negative_if_bound": {"r²SCAN": -3.1, "PBEsol": -2.79, "RPBE": -2.71}, "with_the_segregation_energy_counted": {"about": "That difference plus the segregation energy is the change in the activation energy of the flux that this defect carries, while it's dilute and in equilibrium with the perfect crystal. A strongly bound one soon fills its sites, and then gains less. Another defect may carry more.", "easiest_direction_less_the_perfect_crystal_eV": {"r²SCAN": -1.67, "RPBE": -1.4}}, "log10_rates": {"about": "The common logarithm of (kT/h) exp(−E/kT), per second, with that migration barrier as E. The prefactor is assumed, and entropies and correlation are left out, so it may be off by a few powers of ten. It's for a defect that is already there.", "at_100_C": {"easiest direction": {"r²SCAN": -41.9, "PBEsol": -39.0, "RPBE": -34.5, "spread": 7.4}, "perfect crystal": {"r²SCAN": -22.6, "PBEsol": -20.5, "RPBE": -16.8, "spread": 5.8}}, "at_400_C": {"easiest direction": {"r²SCAN": -17.2, "PBEsol": -15.6, "RPBE": -13.1, "spread": 4.1}, "perfect crystal": {"r²SCAN": -6.5, "PBEsol": -5.3, "RPBE": -3.3, "spread": 3.2}}}}, "structures": {"of": "Ag in place of Co, with one Co vacancy, at the boundary, relaxed in r²SCAN", "cell_A": [[10.6311, 0.0, 0.0], [0.0, 8.4046, 0.0], [0.0, 0.0, 24.8159]], "boundary_at_z_A": 12.41, "symbols": "Si Si Si Si Si Si Si Si Si Si Si Si Si Si Si Si Si Si Si Si Co Co Co Co Co Co Co Co Co Co Si Si Si Si Si Si Si Si Si Si Si Si Si Si Si Si Si Si Si Si Si Si Si Si Si Si Si Si Si Si Si Si Si Si Si Si Si Si Si Si Si Si Si Si Si Si Si Si Si Si Si Si Si Si Si Si Si Si Si Si Si Si Si Si Si Si Si Si Si Si Si Si Si Si Si Si Si Si Si Si Si Si Si Si Si Si Si Si Si Si Si Si Si Si Si Si Co Co Co Co Co Co Co Co Co Co Co Co Co Co Co Co Co Co Co Co Co Co Co Co Co Co Co Co Co Co Co Co Co Co Co Co Co Co Co Co Co Co Co Co Co Co Ag", "lowest_form_A": [[3.66, 7.07, 0.01], [0.06, 6.96, 0.96], [9.3, 2.71, 1.14], [1.3, 2.67, 1.15], [3.94, 2.69, 1.15], [6.72, 2.5, 1.17], [1.42, 0.26, 1.95], [9.24, 0.24, 1.96], [4.04, 0.05, 1.97], [6.64, 0.03, 1.98], [1.36, 8.12, 22.98], [9.35, 8.11, 22.99], [9.25, 2.19, 23.51], [1.4, 2.17, 23.52], [6.73, 2.35, 23.58], [3.94, 2.54, 23.59], [6.38, 4.64, 24.62], [8.87, 5.31, 24.75], [1.8, 5.15, 24.79], [7.25, 7.15, 24.79], [2.72, 0.79, 0.03], [8.02, 0.85, 0.06], [5.47, 6.51, 1.22], [7.83, 4.4, 1.83], [2.63, 4.32, 1.97], [8.08, 4.06, 22.85], [5.45, 6.57, 23.54], [0.08, 6.29, 23.7], [10.61, 3.74, 24.37], [4.04, 4.79, 24.64], [9.25, 6.02, 2.78], [1.36, 6.01, 2.82], [3.96, 5.99, 2.87], [6.68, 6.02, 3.0], [9.24, 3.56, 3.61], [6.6, 3.51, 3.65], [1.32, 3.54, 3.66], [3.98, 3.5, 3.67], [1.31, 1.02, 4.5], [3.97, 1.03, 4.49], [6.63, 1.02, 4.5], [9.3, 1.04, 4.52], [1.29, 6.92, 5.32], [3.97, 6.92, 5.33], [9.31, 6.93, 5.35], [6.61, 6.93, 5.36], [1.3, 4.42, 6.16], [9.27, 4.42, 6.16], [3.91, 4.41, 6.19], [6.66, 4.41, 6.2], [9.28, 1.9, 7.04], [1.3, 1.9, 7.05], [3.94, 1.89, 7.06], [6.62, 1.9, 7.03], [1.28, 7.8, 7.91], [9.29, 7.8, 7.89], [3.96, 7.81, 7.87], [6.61, 7.8, 7.88], [9.29, 5.31, 8.68], [1.27, 5.31, 8.66], [6.59, 5.3, 8.65], [3.97, 5.3, 8.66], [9.26, 2.79, 9.52], [3.94, 2.8, 9.49], [1.27, 2.78, 9.56], [6.6, 2.78, 9.51], [3.96, 0.27, 10.4], [6.6, 0.33, 10.46], [9.27, 0.32, 10.47], [1.28, 0.33, 10.57], [1.35, 6.18, 11.17], [9.2, 6.17, 11.16], [3.91, 6.18, 11.14], [6.66, 6.17, 11.16], [3.9, 3.76, 12.04], [1.39, 3.66, 12.08], [9.2, 3.77, 12.06], [3.61, 1.3, 12.6], [6.61, 3.73, 12.07], [10.68, 1.4, 13.41], [1.37, 5.73, 13.54], [9.25, 5.7, 13.58], [6.66, 5.71, 13.59], [3.95, 5.77, 13.56], [9.26, 8.12, 14.45], [1.43, 8.14, 14.43], [6.7, 8.16, 14.49], [4.09, 8.23, 14.46], [1.41, 2.31, 15.23], [9.3, 2.28, 15.27], [6.72, 2.28, 15.38], [4.06, 2.28, 15.24], [1.39, 4.77, 16.02], [3.98, 4.76, 16.02], [9.28, 4.77, 16.02], [6.67, 4.78, 16.04], [9.37, 7.29, 16.92], [6.62, 7.32, 16.93], [4.03, 7.33, 16.95], [1.34, 7.33, 16.91], [9.35, 1.48, 17.79], [6.65, 1.47, 17.8], [1.36, 1.46, 17.76], [4.01, 1.47, 17.77], [9.32, 3.98, 18.56], [1.34, 3.98, 18.57], [6.64, 4.01, 18.61], [4.01, 4.0, 18.61], [1.37, 6.51, 19.42], [9.3, 6.52, 19.41], [6.68, 6.52, 19.45], [3.98, 6.51, 19.46], [9.33, 0.64, 20.24], [1.36, 0.62, 20.26], [6.64, 0.67, 20.3], [4.02, 0.67, 20.31], [1.29, 3.12, 21.07], [9.34, 3.15, 21.1], [3.93, 3.21, 21.11], [6.7, 3.21, 21.12], [1.32, 5.72, 21.86], [6.72, 5.68, 21.9], [9.34, 5.7, 21.91], [3.98, 5.63, 22.06], [6.67, 8.3, 22.75], [4.03, 8.3, 22.78], [5.31, 1.79, 2.72], [10.6, 1.86, 2.8], [2.65, 7.74, 3.63], [8.0, 7.75, 3.67], [10.59, 5.23, 4.44], [5.29, 5.19, 4.55], [7.95, 2.72, 5.32], [2.63, 2.7, 5.34], [10.62, 0.21, 6.2], [5.28, 0.21, 6.18], [2.62, 6.14, 7.02], [7.96, 6.13, 7.02], [-0.03, 3.62, 7.86], [5.28, 3.6, 7.84], [2.6, 1.06, 8.79], [7.94, 1.06, 8.75], [-0.04, 7.02, 9.66], [5.29, 7.0, 9.63], [7.92, 4.49, 10.32], [2.62, 4.49, 10.33], [5.22, 2.08, 11.25], [10.54, 2.09, 11.34], [7.94, 7.37, 12.66], [2.68, 7.63, 12.52], [5.55, 1.48, 13.67], [2.69, 3.85, 14.07], [7.94, 3.84, 14.14], [5.3, 6.45, 15.19], [0.03, 6.43, 15.18], [8.03, 0.57, 16.18], [2.69, 0.61, 16.09], [0.03, 3.14, 16.86], [5.33, 3.16, 16.93], [2.68, 5.64, 17.71], [7.98, 5.65, 17.71], [0.04, 8.19, 18.58], [5.33, 8.19, 18.63], [7.99, 2.34, 19.45], [2.67, 2.31, 19.44], [10.63, 4.83, 20.22], [5.32, 4.85, 20.32], [8.03, 7.43, 21.15], [2.68, 7.4, 21.17], [10.64, 1.35, 21.96], [5.32, 1.61, 22.04], [2.46, 4.03, 22.78], [7.9, 1.53, 12.53]], "top_of_the_easiest_route_A": [[3.66, 7.07, 0.01], [0.06, 6.96, 0.96], [9.3, 2.71, 1.14], [1.3, 2.67, 1.15], [3.94, 2.69, 1.15], [6.72, 2.5, 1.17], [1.42, 0.26, 1.95], [9.24, 0.24, 1.96], [4.04, 0.05, 1.97], [6.64, 0.03, 1.98], [1.36, 8.12, 22.98], [9.35, 8.11, 22.99], [9.25, 2.19, 23.51], [1.4, 2.17, 23.52], [6.73, 2.35, 23.58], [3.94, 2.54, 23.59], [6.38, 4.64, 24.62], [8.87, 5.31, 24.75], [1.8, 5.15, 24.79], [7.25, 7.15, 24.79], [2.72, 0.79, 0.03], [8.02, 0.85, 0.06], [5.47, 6.51, 1.22], [7.83, 4.4, 1.83], [2.63, 4.32, 1.97], [8.08, 4.06, 22.85], [5.45, 6.57, 23.54], [0.08, 6.29, 23.7], [10.61, 3.74, 24.37], [4.04, 4.79, 24.64], [9.26, 5.98, 2.76], [1.34, 5.98, 2.8], [3.96, 5.96, 2.85], [6.68, 6.0, 2.99], [9.22, 3.51, 3.6], [6.61, 3.46, 3.64], [1.34, 3.49, 3.64], [3.97, 3.44, 3.66], [1.3, 0.95, 4.47], [3.99, 0.95, 4.48], [6.62, 0.94, 4.49], [9.31, 0.96, 4.49], [1.32, 6.82, 5.3], [3.97, 6.82, 5.32], [9.28, 6.82, 5.32], [6.63, 6.84, 5.34], [1.3, 4.31, 6.1], [9.28, 4.3, 6.12], [3.96, 4.28, 6.16], [6.62, 4.29, 6.17], [9.27, 1.74, 6.94], [1.32, 1.73, 6.98], [3.96, 1.75, 7.03], [6.64, 1.76, 7.02], [1.3, 7.66, 7.83], [9.3, 7.61, 7.81], [3.98, 7.65, 7.85], [6.58, 7.6, 7.86], [9.25, 5.11, 8.62], [1.28, 5.14, 8.55], [6.67, 5.09, 8.69], [3.95, 5.09, 8.64], [9.16, 2.61, 9.3], [3.98, 2.62, 9.45], [1.48, 2.76, 9.3], [6.62, 2.62, 9.54], [4.01, 0.04, 10.35], [6.58, 0.02, 10.36], [9.2, -0.06, 10.34], [1.3, -0.16, 10.36], [1.42, 5.93, 11.17], [9.2, 5.99, 11.18], [3.82, 6.0, 11.19], [6.66, 5.79, 11.19], [4.28, 3.59, 12.76], [1.67, 3.0, 12.97], [8.63, 3.2, 12.53], [3.58, 1.16, 12.44], [7.02, 1.33, 12.38], [9.7, 1.07, 12.33], [1.35, 5.89, 13.56], [9.26, 5.92, 13.59], [6.67, 5.77, 13.6], [3.89, 6.04, 13.57], [9.3, 8.34, 14.36], [1.41, 8.35, 14.41], [6.66, 8.36, 14.4], [4.04, 8.4, 14.5], [1.36, 2.47, 15.27], [9.27, 2.54, 15.32], [6.67, 2.54, 15.3], [4.0, 2.54, 15.36], [1.37, 5.02, 16.11], [4.03, 5.01, 16.13], [9.33, 5.03, 16.11], [6.66, 5.01, 16.11], [9.33, 7.5, 16.94], [6.66, 7.52, 16.9], [4.02, 7.51, 16.95], [1.36, 7.49, 16.93], [9.33, 1.62, 17.76], [6.68, 1.61, 17.74], [1.34, 1.61, 17.78], [4.02, 1.62, 17.78], [9.3, 4.12, 18.56], [1.37, 4.12, 18.59], [6.67, 4.16, 18.64], [4.0, 4.14, 18.65], [1.35, 6.63, 19.46], [9.33, 6.64, 19.44], [6.67, 6.65, 19.48], [4.02, 6.65, 19.49], [9.3, 0.74, 20.23], [1.38, 0.71, 20.26], [6.66, 0.76, 20.3], [4.02, 0.75, 20.31], [1.28, 3.19, 21.08], [9.34, 3.21, 21.1], [3.95, 3.28, 21.12], [6.69, 3.27, 21.13], [1.34, 5.77, 21.86], [6.76, 5.74, 21.91], [9.33, 5.74, 21.92], [3.94, 5.68, 22.07], [6.66, 8.33, 22.76], [4.04, 8.34, 22.8], [5.31, 1.76, 2.71], [10.6, 1.84, 2.8], [2.65, 7.69, 3.62], [8.0, 7.71, 3.66], [10.59, 5.16, 4.43], [5.29, 5.12, 4.52], [7.94, 2.63, 5.3], [2.65, 2.6, 5.33], [10.62, 0.07, 6.16], [5.29, 0.1, 6.18], [2.64, 5.98, 7.01], [7.94, 5.97, 7.0], [-0.02, 3.43, 7.8], [5.3, 3.45, 7.85], [2.62, 0.89, 8.79], [7.96, 0.85, 8.71], [-0.02, 6.72, 9.57], [5.27, 6.68, 9.63], [8.09, 4.2, 10.4], [1.83, 1.7, 11.24], [5.21, 1.86, 11.15], [6.48, 3.7, 12.39], [7.94, 7.62, 12.37], [2.47, 7.68, 12.45], [5.29, 1.73, 13.69], [2.72, 4.26, 14.37], [8.06, 4.19, 14.43], [5.32, 6.68, 15.16], [0.03, 6.71, 15.17], [8.05, 0.78, 16.02], [2.66, 0.78, 16.1], [0.04, 3.31, 16.88], [5.35, 3.33, 16.99], [2.7, 5.83, 17.78], [7.98, 5.85, 17.77], [0.03, 8.32, 18.6], [5.35, 8.33, 18.61], [7.98, 2.44, 19.44], [2.68, 2.42, 19.45], [10.63, 4.91, 20.23], [5.33, 4.95, 20.36], [8.04, 7.5, 21.17], [2.69, 7.47, 21.19], [10.63, 1.38, 21.97], [5.32, 1.64, 22.04], [2.46, 4.05, 22.79], [0.04, 3.65, 11.24]]}, "notes_on_the_results": {"doubts": ["For Ag in place of Co, with one Co vacancy, at the boundary: its lowest form has an atom on another element's site, and might come apart. Such forms weren't sought systematically, so other cells may have one that was missed. In r²SCAN, at the relaxations' settings, it lies 0.42 eV under the lowest relaxed form with none, from which its barriers would be that much lower. The relaxed hops of its routes don't pass that form, so its barriers assume equilibrium between the forms, and leaving it may take more.", "For Ag in place of Co, with one Co vacancy, at the boundary: its route along [001] passes a form with an atom on another element's site, and such routes weren't sought systematically.", "For Ag in place of Co, with one Co vacancy, at the boundary: its route along [1-30] passes a form with an atom on another element's site, and such routes weren't sought systematically.", "For Ag in place of Co, with one Co vacancy, at the boundary: its highest hop along [001] moves 3 atoms at once, by 6.4 Å in all, in a cell only 8.4 Å wide, so its barrier may depend on that width.", "For Ag in place of Co, with one Co vacancy, in the perfect crystal: its route in any direction passes a form with an atom on another element's site, and such routes weren't sought systematically."]}, "run_times": ["search for forms and paths on the learned potential PET-MAD (173 atoms): 20,716 s on 16 vCPUs (AMD EPYC 9755).", "r²SCAN relaxations of forms, paths and saddles in the DFT code, 16 runs (173 atoms): 13 to 232 s each on one H100.", "force constants on the learned potential PET-MAD, from which DFT's optimiser starts, 13 runs (173 atoms): 76 to 641 s each on 8 vCPUs (AMD EPYC 9755).", "search for forms and paths on the learned potential PET-MAD, 15 runs (95 to 173 atoms): 1 to 4,340 s each on 8 vCPUs (AMD EPYC 9755).", "r²SCAN single point, with a search for lower electronic states, in the DFT code, 14 runs (173 atoms): 44 to 66 s each on one H100.", "PBEsol stresses of the perfect crystal, for its lattice, in the DFT code (3 atoms): 6 s on 16 vCPUs (AMD EPYC).", "PBEsol single point, with a search for lower electronic states, in the DFT code, 5 runs (173 atoms): 20 to 31 s each on one H100.", "RPBE stresses of the perfect crystal, for its lattice, in the DFT code (3 atoms): 6 s on 16 vCPUs (AMD EPYC).", "RPBE single point, with a search for lower electronic states, in the DFT code, 5 runs (173 atoms): 21 to 24 s each on one H100.", "r²SCAN single point, with a search for lower electronic states, in the DFT code (174 atoms): 42 s on one H200.", "PBEsol single point, with a search for lower electronic states, in the DFT code (174 atoms): 25 s on one H200.", "RPBE single point, with a search for lower electronic states, in the DFT code (174 atoms): 19 s on one H200.", "r²SCAN relaxations of forms, paths and saddles in the DFT code, 8 runs (95 atoms): 232 to 589 s each on 8 vCPUs (AMD EPYC 9755).", "r²SCAN single point, with a search for lower electronic states, in the DFT code, 7 runs (95 to 96 atoms): 340 to 753 s each on 8 vCPUs (AMD EPYC, AMD EPYC 9755).", "PBEsol single point, with a search for lower electronic states, in the DFT code, 3 runs (95 to 96 atoms): 149 to 240 s each on 8 vCPUs (AMD EPYC, AMD EPYC 9755).", "RPBE single point, with a search for lower electronic states, in the DFT code, 3 runs (95 to 96 atoms): 137 to 336 s each on 8 vCPUs (AMD EPYC, AMD EPYC 9755)."]}